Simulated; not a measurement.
{"formula": "UO2", "space_group": "Fm-3m", "property": "relaxed structure and ground state", "method": {"name": "PBE0", "program": "dft", "in_general": "The crystal is relaxed with density functional theory in a plane-wave PAW code, using PBE0, a hybrid functional with a quarter of exact exchange, with spin. DFT starts from a learned potential's guess (PET-MAD or PET-OMat) where that lies near the starting structure, and from the starting structure too where the guess goes far. A few collinear magnetic orders are tried wherever a moment survives, and the relaxation keeps the starting symmetry unless such an order lowers it. All this is at 0 K, for perfectly ordered crystals, without zero-point energy, spin–orbit coupling, a Hubbard U or long-range dispersion forces. Here r²SCAN relaxes each crystal first and searches its magnetic orders. PBE0 then relaxes it again on a coarser k-mesh, and its energy is corrected to the usual mesh by the change that r²SCAN shows between the two. In HSE06, where we tested it, that leaves an error of about 2 meV per atom in an insulator, and up to 20 in a metal. Where both functionals give a crystal no moments and a gap of over 0.15 eV, and r²SCAN shows that the coarser mesh displaces its structure, that is corrected in the same way.", "caveats": ["Elemental U has several states of the f electrons in PBE0, and we haven't checked that the lowest is found. So a formation energy is less sure than usual.", "The moments on uranium are the spins alone, without the orbital moment, which opposes the spin and is usually as large or larger. The real moments on uranium, and their order, may be quite different, or they may vanish."]}, "notes": ["The moments on uranium are the spins alone, without the orbital moment, which opposes the spin and is usually as large or larger. The real moments on uranium, and their order, may be quite different, or they may vanish.", "Uranium has no stable isotope, so this crystal is radioactive.", "Elemental U has several states of the f electrons in PBE0, and we haven't checked that the lowest is found. So a formation energy is less sure than usual."], "values": {"volume_Å3_per_atom": 13.58, "density_g_per_cm3": 11.01, "formation_energy_eV_per_atom": -3.85, "band_gap_eV": 3.25, "least_direct_gap_eV": 3.25, "magnetic_order": "antiferromagnetic", "net_spin_moment_μB_per_formula_unit": 0.0, "largest_atomic_spin_moment_μB": 1.71}, "structure": {"cell": {"a": 5.462}, "sites": [["U", "4a", 0, 0, 0], ["O", "8c", 0.25, 0.25, 0.25]], "relaxed_in": "PBE0", "starting_structure": "a measured one from the Crystallography Open Database", "before_relaxation": {"space_group": "Fm-3m", "cell": {"a": 5.468}, "sites": [["U", "4a", 0, 0, 0], ["O", "8c", 0.25, 0.25, 0.25]]}}, "measured": ["Measured at an unlisted temperature: a = 5.468 Å (Wyckoff, Crystal Structures, volume 1, 1963; COD 9009049). The relaxed volume is 0.3% smaller."], "notes_on_the_results": {"notes": ["Relaxed UO₂: space group Fm-3m, 3 atoms in the primitive cell, 13.58 Å³ per atom, 11.01 g/cm³", "Neighbours: U has 8 O at 2.36 Å [UO₈ cube]. O has 4 U at 2.36 Å. The shortest U–U distance is 3.86 Å.", "Formation energy: −3.850 eV per atom, from α-U (space group Cmcm) and O₂ molecules.", "Magnetism: antiferromagnetic, with no net moment. Spins are opposed in half of the U–U pairs at 3.86 Å and in all at 5.46 Å. The spins form alternating (111) layers, 3.2 Å apart. The moments within atomic spheres, whose radii are about 0.4 of each atom's shortest bond and so grow with it, are U ±1.71 μB. r²SCAN searched the magnetic orders from 22 collinear starts, and its best with opposed spins was then relaxed in PBE0, as were parallel spins. In PBE0 it lies 8.8 meV per U below them. In r²SCAN itself, the best order with opposed spins lies 7.9 meV per U below parallel spins.", "This order strains the crystal by up to 2.4%, which is averaged out in the structure above. Before that averaging, U has 8 O (4 at 2.32, 2 at 2.40 and 2 at 2.41 Å).", "r²SCAN had relaxed the crystal to 13.62 Å³ per atom.", "Band gap (PBE0): 3.25 eV, direct. That is in the zone of the magnetic cell, which is twice as large as the crystal's primitive cell and folds its bands. On this structure r²SCAN's gap is 0.42 eV, and its least direct gap is 0.48 eV."]}, "run_times": {"this_calculation": ["r²SCAN single point, 34 runs: from 2 s (3 atoms, 432 k-points, light settings) to 77 s (6 atoms, 512 k-points, spin-polarised) on 4 vCPUs (AMD EPYC), summing to 9.2 min.", "r²SCAN single point (6 atoms, 512 k-points, spin-polarised): 91 s on 16 vCPUs (AMD EPYC).", "r²SCAN relaxation, 5 runs (spin-polarised): from 13 s (3 atoms, 1,024 k-points, 5 steps) to 65 s (3 atoms, 8×8×8 k-mesh, 10 steps) on 4 vCPUs (AMD EPYC), summing to 3.3 min.", "r²SCAN relaxation, 5 runs (spin-polarised): from 11 s (12 atoms, 147 k-points, 4 steps) to 4.8 min (6 atoms, 256 k-points, 11 steps) on 16 vCPUs, summing to 6.4 min.", "r²SCAN relaxation, with its SCF unconverged (6 atoms, 256 k-points, spin-polarised): 35 s on 16 vCPUs (Intel Xeon).", "PBE0 single point, 6 runs (spin-polarised): from 62 s (3 atoms, 6×6×6 k-mesh) to 3.3 min (6 atoms, 108 k-points) on 16 vCPUs, summing to 12 min.", "PBEsol+U single point, 7 runs (spin-polarised): from 1 s (3 atoms, 4×4×4 k-mesh) to 5 s (6 atoms, 32 k-points) on 4 vCPUs (AMD EPYC), summing to 22 s.", "PBEsol+U search for the lowest filling of the orbitals, 3 runs (spin-polarised, light settings): from 6 s (3 atoms, 4×4×4 k-mesh) to 12 s (6 atoms, 32 k-points) on 4 vCPUs (AMD EPYC), summing to 29 s.", "PBE0 relaxation, 2 runs (spin-polarised, 7 steps): 1.7 min (3 atoms, 6×6×6 k-mesh) and 6.6 min (6 atoms, 108 k-points) on 16 vCPUs (AMD EPYC).", "r²SCAN single point with band energies (6 atoms, 500 k-points, bands at 393 k-points, spin-polarised): 12 s on 16 vCPUs (AMD EPYC).", "r²SCAN single point with band energies, 2 runs (6 atoms, 500 k-points, spin-polarised): 24 s (bands at 38 k-points) and 26 s (bands at 30 k-points) on 4 vCPUs (AMD EPYC).", "PBE0 single point with band energies, 2 runs (6 atoms, 100 k-points, bands at 4 k-points, spin-polarised): 84 s to 2.1 min each on 16 vCPUs (AMD EPYC).", "Together these used 9.7 vCPU-hours."]}}